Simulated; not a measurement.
{"formula": "MgPdGa6", "space_group": "C2/m", "property": "electric field gradients and quadrupole couplings", "method": {"name": "r²SCAN", "program": "our DFT code", "known_error": "In our tests on 74 crystals, 83 quadrupole couplings of various elements lay typically 10% from the measured ones, and within 25% four times in five, though small ones can be far off."}, "notes": ["The gradients are for atoms at rest. Vzz is the tensor's principal value of largest size. A coupling is the size of eQVzz/h, for the isotope's tabulated quadrupole moment Q (Stone, IAEA, INDC(NDS)-0833, 2021). A site's number counts its element's sites in the structure's order.", "The gradient at Pd is what is left of large parts that cancel. In our repeats of gradients over 0.3 × 10²¹ V/m² that passed our other checks, our DFT code's and VASP's sizes differed by over a quarter at 3 of 36 sites of Pd and 12 of 55 of Pt."], "caution": "Some of these results are doubtful; see the notes after them.", "structure": {"cell": {"a": 6.283, "b": 8.687, "c": 5.57, "beta": 110.32}, "sites": [["Mg", "2a", 0, 0, 0], ["Pd", "2c", 0, 0, 0.5], ["Ga", "4i", 0.4314, 0, 0.7378], ["Ga", "8j", 0.1578, 0.2512, 0.747]], "relaxed_in": "r²SCAN", "starting_structure": "a calculated one from the Alexandria database"}, "values": {"sites": {"Mg": {"Vzz_1e21_V_per_m2": 1.6, "asymmetry": 0.75, "isotope": "25Mg", "quadrupole_coupling_size_MHz": 7.71, "highest_NQR_line_MHz": 2.12}, "Pd": {"Vzz_1e21_V_per_m2": 4.77, "asymmetry": 0.7, "isotope": "105Pd", "quadrupole_coupling_size_MHz": 76.2, "highest_NQR_line_MHz": 21.2}, "Ga1": {"Vzz_1e21_V_per_m2": 5.45, "asymmetry": 0.44, "Vzz_axis": "at 86° to its shortest bond (to Pd)", "isotope": "69Ga", "quadrupole_coupling_size_MHz": 22.5, "highest_NQR_line_MHz": 11.6}, "Ga2": {"Vzz_1e21_V_per_m2": 8.0, "asymmetry": 0.92, "Vzz_axis": "at 78° to its shortest bond (to Ga)", "isotope": "69Ga", "quadrupole_coupling_size_MHz": 33.1, "highest_NQR_line_MHz": 18.7}}}, "ground_state": {"method": "r²SCAN", "program": "our DFT code", "energy_above_hull_meV_per_atom": 100, "magnetic_order": "none"}, "notes_on_the_results": {"notes": ["By Löwdin's projections, Ga1's p orbital along the axis of Vzz holds 0.60 electrons, and the two across it 0.71 each on average; Ga2's p orbital along the axis of Vzz holds 0.61 electrons, and the two across it 0.75 each on average. These counts move charge from anions to cations, so they compare only between sites with like neighbours, and to about 0.03 electron. In our tests an imbalance of under 0.2 electron followed the gradient poorly.", "At Mg and Pd, a coarser mesh of k-points may change the gradient by up to a quarter, or by 0.04 × 10²¹ V/m² where it is small.", "Where the asymmetry is near 1, Vzz's sign and axis say little."]}, "run_times": {"this_property": ["Our DFT code, r²SCAN single point with electric field gradients, 2 runs (8 atoms): 14 s (1,400 k-points) and 27 s (2,880 k-points) on 16 vCPUs (AMD EPYC).", "Our DFT code, r²SCAN single point (8 atoms, 640 k-points): 13 s on 16 vCPUs (AMD EPYC).", "Together these used 14 vCPU-minutes."]}}